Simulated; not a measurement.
{"series": "Ions by the loss of H from CoHClₙ, in the gas", "what_changes": "the number of Cl ligands, n", "about": "These values are gathered from the members' own records, and the series may have further members that aren't given here. A pair of members is compared in the methods that have both. The methods disagree on it if two put it in opposite orders, each by more than any stated margin, and it's otherwise too close to tell if one is within that margin. Signs are counted likewise. A percentage is null where the mean size is within the margin. Agreement between methods doesn't show that they're right.", "quantities": [{"quantity": "the threshold at 0 K of dissociative attachment, with the electron on what is lost, in eV", "methods_and_checks": ["A threshold is the least energy that an electron has to bring for the parts at rest, with no barrier or resonance calculated, and a negative one means that the step gives out energy. Single points in PySCF, in a triple-zeta basis with diffuse functions (quadruple zeta for CCSD(T)), on ωB97X-D3(BJ) structures, with a shared spin–orbit shift and, unless the value is vertical, zero-point energy. A member may never have been made. Each ion has the lowest form that any start reached. Other isomers weren't searched for, and may lie lower. Thresholds of attachment aren't checked against measurements."], "members": [{"member": "e⁻ + CoH → Co + H⁻", "note": "In the reference determinant of CCSD(T), CoH is a mixture of spins (⟨S²⟩ is 2.36, against 2.00 for a pure triplet), which makes CCSD(T) and B2GP-PLYP-D3(BJ) less sure. In B2GP-PLYP-D3(BJ), CoH slid away from the electronic state that it started in.", "ωB97M-V": 2.07, "PBE0-D3(BJ)": 1.91, "r²SCAN-D4": 1.94, "B2GP-PLYP-D3(BJ)": 1.34, "CCSD(T)": 1.98}, {"member": "e⁻ + CoHCl → CoCl + H⁻", "note": "In the reference determinant of CCSD(T), CoCl is a mixture of spins (⟨S²⟩ is 2.62, against 2.00 for a pure triplet), which makes CCSD(T) and B2GP-PLYP-D3(BJ) less sure. In B2GP-PLYP-D3(BJ), CoCl slid away from the electronic state that it started in.", "ωB97M-V": 1.84, "PBE0-D3(BJ)": 2.07, "r²SCAN-D4": 1.94, "B2GP-PLYP-D3(BJ)": 2.55, "CCSD(T)": 2.14}, {"member": "e⁻ + CoHCl2 → CoCl2 + H⁻", "note": "In the reference determinant of CCSD(T), CoHCl2 is a mixture of spins (⟨S²⟩ is 2.32, against 2.00 for a pure triplet), which makes CCSD(T) and B2GP-PLYP-D3(BJ) less sure.", "ωB97M-V": 0.32, "PBE0-D3(BJ)": 0.56, "r²SCAN-D4": 0.89, "B2GP-PLYP-D3(BJ)": 0.32, "CCSD(T)": 0.52}], "agreement": {"margin": 0.05, "all methods": {"on_each_member's_sign": {"agree": 3, "disagree": 0}, "on_each_pair's_order": {"agree": 2, "disagree": 1}}, "PBE0-D3(BJ) against ωB97M-V": {"on_each_member's_sign": {"agree": 3, "disagree": 0}, "on_each_pair's_order": {"agree": 2, "disagree": 1}, "mean_difference": 0.103, "mean_absolute_difference_as_percent_of_the_mean_size": 14.9, "mean_absolute_difference_in_changes_between_members_as_percent_of_their_mean_size": 22.9}, "r²SCAN-D4 against ωB97M-V": {"on_each_member's_sign": {"agree": 3, "disagree": 0}, "on_each_pair's_order": {"agree": 2, "disagree": 0, "too_close_to_tell": 1}, "mean_difference": 0.18, "mean_absolute_difference_as_percent_of_the_mean_size": 18.9, "mean_absolute_difference_in_changes_between_members_as_percent_of_their_mean_size": 40.0}, "B2GP-PLYP-D3(BJ) against ωB97M-V": {"on_each_member's_sign": {"agree": 3, "disagree": 0}, "on_each_pair's_order": {"agree": 2, "disagree": 1}, "mean_difference": -0.00667, "mean_absolute_difference_as_percent_of_the_mean_size": 34.0, "mean_absolute_difference_in_changes_between_members_as_percent_of_their_mean_size": 82.3}, "CCSD(T) against ωB97M-V": {"on_each_member's_sign": {"agree": 3, "disagree": 0}, "on_each_pair's_order": {"agree": 2, "disagree": 1}, "mean_difference": 0.137, "mean_absolute_difference_as_percent_of_the_mean_size": 13.9, "mean_absolute_difference_in_changes_between_members_as_percent_of_their_mean_size": 22.3}}}, {"quantity": "the threshold at 0 K of dissociative ionisation, in eV", "methods_and_checks": ["A threshold is the least energy that an electron has to bring for the parts at rest, with no barrier or resonance calculated, and a negative one means that the step gives out energy. Single points in PySCF, in a triple-zeta basis with diffuse functions (quadruple zeta for CCSD(T)), on ωB97X-D3(BJ) structures, with a shared spin–orbit shift and, unless the value is vertical, zero-point energy. A member may never have been made. Each ion has the lowest form that any start reached. Other isomers weren't searched for, and may lie lower. The check that follows covers only the members that are marked as within it. On 16 measured thresholds of dissociative ionisation (of halomethanes, three hydrides and three carbonyls), ωB97M-V is off by a mean of 0.25 eV (2.1%), which passes the limit of 3% that was set beforehand, as do its trends."], "members": [{"member": "e⁻ + CoH → Co⁺ + H + 2 e⁻", "note": "The double hybrid lies 0.82 eV outside the other functionals' range for this value. Either side may be wrong, as where one determinant describes a species badly. In the reference determinant of CCSD(T), CoH is a mixture of spins (⟨S²⟩ is 2.36, against 2.00 for a pure triplet), which makes CCSD(T) and B2GP-PLYP-D3(BJ) less sure. Its own record has more doubts.", "ωB97M-V": 10.08, "PBE0-D3(BJ)": 10.12, "r²SCAN-D4": 10.59, "B2GP-PLYP-D3(BJ)": 9.26, "CCSD(T)": 10.1}, {"member": "e⁻ + CoHCl → CoCl⁺ + H + 2 e⁻", "ωB97M-V": 11.35, "PBE0-D3(BJ)": 11.24, "r²SCAN-D4": 11.32, "B2GP-PLYP-D3(BJ)": 11.32, "CCSD(T)": 11.41}, {"member": "e⁻ + CoHCl2 → CoCl2⁺ + H + 2 e⁻", "note": "In the reference determinant of CCSD(T), CoHCl2 is a mixture of spins (⟨S²⟩ is 2.32, against 2.00 for a pure triplet), which makes CCSD(T) and B2GP-PLYP-D3(BJ) less sure.", "ωB97M-V": 11.91, "PBE0-D3(BJ)": 11.53, "r²SCAN-D4": 11.53, "B2GP-PLYP-D3(BJ)": 11.46, "CCSD(T)": 11.85}], "agreement": {"margin": 0.05, "all methods": {"on_each_member's_sign": {"agree": 3, "disagree": 0}, "on_each_pair's_order": {"agree": 3, "disagree": 0}}, "PBE0-D3(BJ) against ωB97M-V": {"on_each_member's_sign": {"agree": 3, "disagree": 0}, "on_each_pair's_order": {"agree": 3, "disagree": 0}, "mean_difference": -0.15, "mean_absolute_difference_as_percent_of_the_mean_size": 1.6, "mean_absolute_difference_in_changes_between_members_as_percent_of_their_mean_size": 23.0}, "r²SCAN-D4 against ωB97M-V": {"on_each_member's_sign": {"agree": 3, "disagree": 0}, "on_each_pair's_order": {"agree": 3, "disagree": 0}, "mean_difference": 0.0333, "mean_absolute_difference_as_percent_of_the_mean_size": 2.8, "mean_absolute_difference_in_changes_between_members_as_percent_of_their_mean_size": 48.6}, "B2GP-PLYP-D3(BJ) against ωB97M-V": {"on_each_member's_sign": {"agree": 3, "disagree": 0}, "on_each_pair's_order": {"agree": 3, "disagree": 0}, "mean_difference": -0.433, "mean_absolute_difference_as_percent_of_the_mean_size": 3.9, "mean_absolute_difference_in_changes_between_members_as_percent_of_their_mean_size": 43.2}, "CCSD(T) against ωB97M-V": {"on_each_member's_sign": {"agree": 3, "disagree": 0}, "on_each_pair's_order": {"agree": 3, "disagree": 0}, "mean_difference": 0.00667, "mean_absolute_difference_as_percent_of_the_mean_size": 0.4, "mean_absolute_difference_in_changes_between_members_as_percent_of_their_mean_size": 6.6}}}, {"quantity": "the threshold at 0 K of dissociative attachment, with the electron on what remains, in eV", "methods_and_checks": ["A threshold is the least energy that an electron has to bring for the parts at rest, with no barrier or resonance calculated, and a negative one means that the step gives out energy. Single points in PySCF, in a triple-zeta basis with diffuse functions (quadruple zeta for CCSD(T)), on ωB97X-D3(BJ) structures, with a shared spin–orbit shift and, unless the value is vertical, zero-point energy. A member may never have been made. Each ion has the lowest form that any start reached. Other isomers weren't searched for, and may lie lower. Thresholds of attachment aren't checked against measurements."], "members": [{"member": "e⁻ + CoH → Co⁻ + H", "note": "The double hybrid lies 0.65 eV outside the other functionals' range for this value. Either side may be wrong, as where one determinant describes a species badly. In the reference determinant of CCSD(T), CoH is a mixture of spins (⟨S²⟩ is 2.36, against 2.00 for a pure triplet), which makes CCSD(T) and B2GP-PLYP-D3(BJ) less sure. Its own record has more doubts.", "ωB97M-V": 1.83, "PBE0-D3(BJ)": 1.63, "r²SCAN-D4": 1.7, "B2GP-PLYP-D3(BJ)": 0.98, "CCSD(T)": 1.64}, {"member": "e⁻ + CoHCl → CoCl⁻ + H", "ωB97M-V": 1.24, "PBE0-D3(BJ)": 1.19, "r²SCAN-D4": 1.05, "B2GP-PLYP-D3(BJ)": 1.36, "CCSD(T)": 1.28}, {"member": "e⁻ + CoHCl2 → CoCl2⁻ + H", "note": "In the reference determinant of CCSD(T), CoHCl2 is a mixture of spins (⟨S²⟩ is 2.32, against 2.00 for a pure triplet), which makes CCSD(T) and B2GP-PLYP-D3(BJ) less sure. In the reference determinant of B2GP-PLYP-D3(BJ), CoCl2⁻ is a mixture of spins (⟨S²⟩ is 2.17, against 2.00 for a pure triplet), which makes B2GP-PLYP-D3(BJ) less sure.", "ωB97M-V": -1.45, "PBE0-D3(BJ)": -1.28, "r²SCAN-D4": -0.95, "B2GP-PLYP-D3(BJ)": -1.86, "CCSD(T)": -1.24}], "agreement": {"margin": 0.05, "all methods": {"on_each_member's_sign": {"agree": 3, "disagree": 0}, "on_each_pair's_order": {"agree": 2, "disagree": 1}}, "PBE0-D3(BJ) against ωB97M-V": {"on_each_member's_sign": {"agree": 3, "disagree": 0}, "on_each_pair's_order": {"agree": 3, "disagree": 0}, "mean_difference": -0.0267, "mean_absolute_difference_as_percent_of_the_mean_size": 9.3, "mean_absolute_difference_in_changes_between_members_as_percent_of_their_mean_size": 11.3}, "r²SCAN-D4 against ωB97M-V": {"on_each_member's_sign": {"agree": 3, "disagree": 0}, "on_each_pair's_order": {"agree": 3, "disagree": 0}, "mean_difference": 0.06, "mean_absolute_difference_as_percent_of_the_mean_size": 18.1, "mean_absolute_difference_in_changes_between_members_as_percent_of_their_mean_size": 21.0}, "B2GP-PLYP-D3(BJ) against ωB97M-V": {"on_each_member's_sign": {"agree": 3, "disagree": 0}, "on_each_pair's_order": {"agree": 2, "disagree": 1}, "mean_difference": -0.38, "mean_absolute_difference_as_percent_of_the_mean_size": 30.5, "mean_absolute_difference_in_changes_between_members_as_percent_of_their_mean_size": 29.6}, "CCSD(T) against ωB97M-V": {"on_each_member's_sign": {"agree": 3, "disagree": 0}, "on_each_pair's_order": {"agree": 3, "disagree": 0}, "mean_difference": 0.02, "mean_absolute_difference_as_percent_of_the_mean_size": 9.7, "mean_absolute_difference_in_changes_between_members_as_percent_of_their_mean_size": 12.2}}}]}